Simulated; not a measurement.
{"formula": "Li4PdSbO6", "space_group": "C2", "property": "a calculation that gave no result", "of": {"calculation": "magnetocrystalline anisotropy", "settings": {"functional": "r2SCAN", "self-consistent": false}}, "method": {"name": "magnetocrystalline anisotropy, for the crystal as relaxed in r²SCAN", "program": "dft"}, "notes": ["The remaining notes are on the crystal's structure and ground state.", "r²SCAN can choose the wrong magnetic order, or give one to a crystal that really has none."], "caution": "The crystal's structure or ground state is in some doubt; see the notes after the results.", "structure": {"cell": {"a": 5.177, "b": 9.153, "c": 5.118, "beta": 108.44}, "sites": [["Li", "2a", 0, 0, 0], ["Li", "2a", 0, 0.3165, 0], ["Li", "2a", 0, 0.6631, 0], ["Li", "2b", 0, 0.1613, 0.5], ["Pd", "2b", 0, 0.8301, 0.5], ["Sb", "2b", 0, 0.4984, 0.5], ["O", "4c", 0.2311, 0.4927, 0.2589], ["O", "4c", 0.2353, 0.6498, 0.7403], ["O", "4c", 0.2448, 0.3394, 0.7259]], "relaxed_in": "r²SCAN", "starting_structure": "a calculated one from the Open Quantum Materials Database"}, "ground_state": {"method": "r²SCAN", "program": "dft", "energy_above_hull_meV_per_atom": 51, "magnetic_order": "antiferromagnetic"}, "notes_on_the_results": {"notes": ["The anisotropy is not settled, since second variation couldn't be solved, and self-consistent runs alone aren't made for an order of so low a symmetry. The finest k-mesh has 72 points, with a smearing of 0.05 eV.", "The remaining notes are on the crystal's structure and ground state.", "Without a U, the gap in r²SCAN of a compound with moments on an open d shell can be several times too narrow."]}, "run_times": {"this_calculation": ["r²SCAN single point with force-theorem magnetic anisotropy, stopped by an error (24 atoms, 72 k-points, spin-polarised): 79 s on 16 vCPUs (Intel Xeon).", "r²SCAN single point (24 atoms, 72 k-points, spin-polarised): 85 s on 16 vCPUs (Intel Xeon).", "pymatgen, Ewald sums of magnetic dipoles: 1 s on 4 vCPUs (AMD EPYC).", "Together these used 44 vCPU-minutes."]}}